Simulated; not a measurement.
{"formula": "Si2ON2", "space_group": "Cmc2_1", "property": "point defect", "of": {"defect": "Zn on Si's site"}, "method": {"name": "HSE06 supercell at one k-point, with the atoms relaxed from where r²SCAN left them after a search in PBEsol, and corrected for its size, with r²SCAN's changes of energy in a larger supercell of 160 atoms", "program": "VASP 6.6.1, with our DFT code for the band gap and the permittivities, and pydefect 0.10.1 for the correction", "known_error": "This sort of defect wasn't checked systematically, but donors' levels deeper than 0.1 eV were 0.3 eV from measured ones on average, and anion vacancies' 0.5 eV; it binds localised holes less deeply than our study in r²SCAN, by up to 2 eV in the widest gaps; those tests had no larger supercell and no relaxation in the hybrid. This method failed a later check on impurities of many sorts, though it would have passed without the cases in Ge. It missed 11 of 52 measured levels, and we allowed at most a fifth. With each missed one put at a band edge, it was off by 17% of the gap on average, and a guess of mid-gap by 24%. That leaves out 54 more, which it hadn't settled or hadn't been run for. Of the 33 in hosts other than Ge it missed 2, and was off by 9%, against that guess's 24%."}, "notes": ["Charges from +4 to −2 were calculated, in a supercell of 80 atoms whose images lie 10.5 Å apart. There, at one mean-value k-point, away from Γ, VASP relaxed 56 defect structures with PBEsol, and then, with r²SCAN, the best at each charge that the defect held. A relaxation stops, often at its first step in the second functional, once it is predicted to gain under 4 meV more in the first or 8 meV in the second, and that gain is counted. One that runs out of steps may have up to 50 meV left. The size correction (after Kumagai and Oba) uses a static permittivity of 5.3 to 6.4 by axis.", "The remaining notes are on the crystal's structure and ground state.", "The gap in r²SCAN is typically 20 to 30% too narrow, by our tests."], "caution": "Some of these results are doubtful; see the notes after them.", "values": {"host_band_gap_eV": 6.59, "stable_charges": null, "transition_levels": [{"charges": "+2/+1", "above_valence_band_eV": null, "below_conduction_band_eV": null}, {"charges": "+1/0", "above_valence_band_eV": null, "below_conduction_band_eV": null}, {"charges": "0/-1", "above_valence_band_eV": 1.2, "below_conduction_band_eV": 5.39}, {"charges": "-1/-2", "above_valence_band_eV": 1.92, "below_conduction_band_eV": 4.67}], "capture_of_a_carrier": {"charge_before": -1, "captures": "electron", "zero_phonon_line_eV": 4.67, "relaxation_energy_eV": 1.0, "mean_phonon_energy_meV": 98, "huang_rhys_factor": 10.2, "classical_barrier_to_nonradiative_capture_eV": 3.36, "emission_peak_if_radiative_eV": 3.67, "emission_width_at_300_K_eV": 0.75}}, "structure": {"cell": {"a": 8.885, "b": 5.501, "c": 4.856}, "sites": [["Si", "8b", 0.1768, 0.1506, 0], ["O", "4a", 0, 0.2108, 0.0513], ["N", "8b", 0.2183, 0.1241, 0.6552]], "relaxed_in": "r²SCAN", "starting_structure": "a measured one from the Crystallography Open Database"}, "ground_state": {"method": "r²SCAN", "program": "our DFT code", "energy_above_hull_meV_per_atom": 0, "magnetic_order": "none"}, "notes_on_the_results": {"notes": ["VASP then relaxed the perfect cell and eight of the defect's structures in HSE06, on the same lattice. The perfect cell's atoms moved by up to 0.03 Å, which gained 0.02 eV, and the defect's structures were given the same moves beforehand. The valence-band top is the perfect cell's highest level, moved by r²SCAN's step from its k-point to the true top. The gap of 6.59 eV is HSE06's by our DFT code on r²SCAN's structure, less the 0.02 eV by which relaxing narrowed it at the cell's k-point.", "The study in r²SCAN has these doubts. At a charge of +1, but for the move of the valence-band top to HSE06's, holes are bound hardly more deeply than in the perfect crystal, if at all, and may lie on the host. So that charge isn't counted. By this method a hole also traps itself in the perfect crystal, by 0.26 eV, so no more than the rest of its depth binds it to the defect. Whether a charge more positive than 0 is stable isn't known, since that turns on an energy that this method can't give. The hybrid started only from its structures, so a level beside a charge of +1 isn't settled here either.", "With r²SCAN, VASP also relaxed the states that are stable or nearly so in a larger supercell, of 160 atoms whose images lie 13.2 Å apart, and corrected them likewise. That changed their energies by −0.09 eV at +1, −0.06 eV at −1 and −0.15 eV at −2. HSE06 wasn't run in that cell, and its energies at those charges are given the same changes.", "As the Fermi level rises through the gap, the defect's charge seems to go from +2 to +1, then 0, then −1, then −2. (+2/+1) isn't settled, and came out 0.05 eV above the valence-band top and 6.53 eV below the conduction-band bottom. (+1/0) isn't settled, and came out 0.63 eV above the valence-band top and 5.96 eV below the conduction-band bottom. (0/−1) lies 1.20 eV above the valence-band top and 5.39 eV below the conduction-band bottom. (−1/−2) lies 1.92 eV above the valence-band top and 4.67 eV below the conduction-band bottom.", "Counting from the valence-band top, the study from r²SCAN's energies, in HSE06's gap of 6.61 eV on r²SCAN's structure, has (+1/−1) unsettled at 0.87 eV; (−1/−2) at 2.58 eV. That study's energy at a charge of −1 isn't plain r²SCAN's, whose self-interaction tends to spread a carrier. The trapped hole's energy is taken from its orbital, as calculated in the same structure without that carrier. Not all of that study's levels are settled.", "At a charge of −2, it has 1 O at 1.88 Å and 3 N at 1.93 to 1.95 Å, where Si had 1 O at 1.62 Å and 3 N at 1.72 Å. At a charge of −1, with one unpaired electron and 72% of the atoms' spin on one N, it has 1 O at 1.85 Å and 3 N at 1.91 to 2.00 Å, where Si had 1 O at 1.62 Å and 3 N at 1.72 Å. At a charge of 0, with two unpaired electrons and 74% of the atoms' spin on two N, it has 1 O at 1.82 Å and 3 N at 1.92 to 1.99 Å, where Si had 1 O at 1.62 Å and 3 N at 1.72 Å. At a charge of +1, with three unpaired electrons and 76% of the atoms' spin on three N, it has 1 O at 1.81 Å and 3 N at 1.92 to 1.97 Å, where Si had 1 O at 1.62 Å and 3 N at 1.72 Å. At a charge of +2, it has 1 O at 1.79 Å and 1 N at 1.87 Å, where Si had 1 O at 1.62 Å and 3 N at 1.72 Å (of which 2 N are now 2.63 to 3.09 Å away), and lies 1.3 Å off the site, and one N atom has moved 1.4 Å off its site, and two N have formed a bond of 1.24 Å.", "At a charge of +4 it can rearrange, but the best such structure that was found misses being stable by 0.60 eV where it comes nearest: it has 2 O at 1.90 to 2.14 Å and 2 N at 2.19 to 2.25 Å, where Si had 1 O at 1.62 Å and 3 N at 1.72 Å (of which 2 N are now 2.75 to 3.68 Å away), and lies 2.1 Å off the site, and one N atom has moved 1.9 Å off its site, and two N have formed a bond of 1.27 Å.", "The defect's own relaxation in HSE06 gained 0.03 eV at +4, 0.02 eV at +3, 0.02 eV at +2, 0.05 eV at +1, 0.26 eV at 0, 0.02 eV at −1 and 0.01 eV at −2. With self-interaction taken out, the study in r²SCAN traps a hole 2.58 eV from the valence-band top, at a charge of −1. Methods can differ by half an eV or more on such a carrier, even on one structure.", "At a charge of −1 the defect can capture an electron from the conduction-band bottom, which frees 4.67 eV. The atoms then move, by 1.4 amu^½ Å in mass-weighted distance, and give 1.00 eV to phonons, so the emission peaks at 3.67 eV. Of that relaxation, 0.30 eV is the correction for the cell's size, mostly for the ions' polarisation beyond it. The motion and its forces are only those within the cell. By the forces that set off that motion, the phonons' mean energy is 98 meV, and so the Huang–Rhys factor is 10. That makes the band 0.74 eV wide at half its height in the cold, and 0.75 eV at 300 K. The two states' parabolas cross 3.4 eV up, which is the classical barrier to capture without light. Any error in HSE06's gap passes into these energies. Stiff modes rule the phonons' mean energy, so the Huang–Rhys factor is a lower bound. In our one test, HSE06 put the emission of C in GaN 0.6 eV too low.", "That near the valence-band top, and at so high a charge, (+2/+1) may not lie in the gap at all, given the error of the correction for the cell's size.", "No charge more negative than −2 was calculated, so any level at which this Zn takes electrons into its own s shell is missing. Each charge's spin was chosen at a k-point that splits degenerate levels, and in PBEsol unless another came close there, so a higher one may be the true one. This Zn has no valence electron left to give once the defect's charge is −2, so at +2 the further holes are on the host's atoms. Only the nearest neighbours are listed, so longer bonds may be left out.", "HSE06 often makes so wide a gap too narrow, by a few tenths of an eV or, in the widest, by over 2 eV, so levels may lie further from one edge or both than is given, and one just inside the true gap may be missed.", "This defect has no settled list of stable charges in r²SCAN or HSE06, so the functionals aren't compared on those, or on whether it has donor or acceptor levels. The one level that can be compared is (−1/−2): r²SCAN and HSE06 put it 39% and 29% of the way up their gaps, and differ by 10% of the gap. Levels that aren't settled in r²SCAN or HSE06 are left out of this comparison, and the functionals may differ more on those. These results aren't independent: the hybrid starts from r²SCAN's structures and spins and tries no other charge, and r²SCAN takes HSE06's band edges. The defect wasn't calculated in DD-RSH-CAM.", "Across a series of dopants on Si's site in this crystal, r²SCAN, HSE06 and DD-RSH-CAM mostly agree on the trend of the levels that all three give as values. Among 9 dopants, 36 pairs of those levels have the same charges and lie at least 5% of the gap apart in some functional, and all three put 34 of these pairs in the same order. That leaves out any level that one of them doesn't settle, on which they may agree less. On whether a dopant can turn positive, negative, both or neither anywhere in the gap, they agree for 6 of the 7 whose stable charges all three give."]}, "run_times": {"this_property": ["Our DFT code, r²SCAN single point (10 atoms, 72 k-points): 4 s on 4 vCPUs (AMD EPYC).", "Our DFT code, HSE06 single point with band energies (10 atoms, 60 k-points, bands at 2 k-points): 28 s on 16 vCPUs (AMD EPYC).", "Our DFT code, r²SCAN single point with band energies (10 atoms, 180 k-points, bands at 4 k-points): 5 s on 4 vCPUs (AMD EPYC).", "Our DFT code, r²SCAN DFPT Γ-point phonons, permittivity and Born charges with their ground state (10 atoms, 72 k-points, further k-points of its own for the field's response): 14 s on 16 vCPUs (AMD EPYC).", "pydefect, finite-size charge corrections, 70 runs: 1 to 5 s each on 4 vCPUs, summing to 2.6 min.", "Its runs, timed or not, include those on the perfect crystal, and the semilocal search for the defect's structures."]}}